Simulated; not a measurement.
{"property": "how strain changes a point defect's energies", "host": "fcc Ir", "formula": "Ir", "defect": "Mo on a site of Ir", "symbol": "Mo_Ir", "method": "Plane-wave PAW DFT, in a supercell of 108 sites with 6×6×6 k-points, Methfessel–Paxton smearing of 0.2 eV and the defect's own symmetry, at 0 K and without vibrations, dispersion or spin–orbit coupling. It started on that site and was rattled and relaxed, and no other site was searched. PBEsol relaxed the atoms to 0.005 eV/Å without strain, and to 0.01 at each strain of the series. r²SCAN and RPBE each moved the atoms again, without strain. Each method has its own lattice and elastic constants, and its cutoff's middle is 390 eV in PBEsol, 570 eV in r²SCAN and 390 eV in RPBE. Each relaxed cell was searched for lower electronic states of that symmetry. A strained one starts from the unstrained structure and magnetic order, so another form may come lower under strain. Dipoles come from the stress less the perfect supercell's, averaged over the defect's own symmetry.", "known_error": "On about 4×4×4 k-points the main method (PBEsol, or RPBE in Fe, Co and Ni) missed 63 measured volumes of solutes and vacancies in elemental metals by just over 25% of their mean size on average, with every clear sign right, which narrowly fails a mark that was set beforehand. It was worst in iron and for both vacancies that were checked, whose contractions came out about twice the measured ones. No compound was checked. The series' departures from straight lines depend on the k-mesh, and are unsure.", "definitions": "Strain and stress are positive in tension. The conventional cell's a lies along x and its b in the plane of x and y, and tensors are listed as xx, yy, zz, yz, xz and xy. The elastic dipole is minus the formation energy's slope in the strain, with the atoms' chemical potentials fixed. The relaxation volume is that energy's slope in the pressure, where 1 Å³ is 6.24 meV/GPa. It's the crystal's change of volume at a fixed number of sites. An atom's listed neighbours are only its nearest, and may leave out bonds that are over about a tenth longer. Under biaxial strain the crystal is a film on the named plane with a free face, and under uniaxial stress a bar along the named direction with free sides, both by linear elasticity.", "notes": [], "host_crystal": {"space_group": "Fm-3m", "a_b_c_Å": {"PBEsol": [3.83, 3.83, 3.83], "r²SCAN": [3.845, 3.845, 3.845], "RPBE": [3.886, 3.886, 3.886]}, "volume_per_atom_Å3": {"PBEsol": 14.05, "r²SCAN": 14.21, "RPBE": 14.67}, "bulk_modulus_GPa": {"PBEsol": 387, "r²SCAN": 378, "RPBE": 332}, "elastic_constants_in_PBEsol_GPa": {"C11": 649, "C12": 257, "C44": 286}}, "structure_in_PBEsol": {"point_group_within_0.04_Å": "m-3m", "in_words": "One Mo has 12 Ir at 2.69 Å, and lies on a site of Ir, which in the perfect crystal has 12 neighbours at a mean 2.71 Å.", "nearest_atoms_Å": ["Mo 0.00 0.00 0.00", "Ir 1.91 1.91 0.00", "Ir 1.91 0.00 1.91", "Ir 1.91 0.00 -1.91", "Ir -1.91 1.91 0.00", "Ir -1.91 -1.91 0.00", "Ir 0.00 -1.91 -1.91", "Ir -1.91 0.00 1.91", "Ir 0.00 1.91 1.91", "Ir 0.00 -1.91 1.91", "Ir 1.91 -1.91 0.00", "Ir -1.91 0.00 -1.91", "Ir 0.00 1.91 -1.91"]}, "Bader_charges_and_volumes_in_PBEsol": "Mo +1.11 e and 11.3 Å³", "elastic_dipole_eV": {"PBEsol": [2.0, 2.0, 2.0, 0.0, 0.0, 0.0], "r²SCAN": [2.3, 2.3, 2.3, 0.0, 0.0, 0.0], "RPBE": [1.8, 1.8, 1.8, 0.0, 0.0, 0.0]}, "relaxation_volume_Å3": {"PBEsol": 0.8, "r²SCAN": 1.0, "RPBE": 0.9}, "slopes_of_the_formation_energy": {"meV_per_%_of_biaxial_strain": {"(1 1 1)": {"PBEsol": -30, "r²SCAN": -34, "RPBE": -27}}, "meV_per_%_of_strain_under_uniaxial_stress": {"[1 0 0]": {"PBEsol": -9, "r²SCAN": -10, "RPBE": -8}}}, "agreement_of_the_methods": "Each of the defect's volumes and slopes has 3 methods. Of the 3 that aren't close to zero, they agree on every sign, and their range is a median 20% of the largest size.", "series_in_PBEsol": {"hydrostatic_pressure": {"volume_change_%": [-1.5, 0.0, 1.5], "pressure_GPa": [6.04, 0.0, -5.57], "defect": {"change_in_formation_energy_meV": [31, 0, -31], "mean_distance_from_Mo_to_its_12_nearest_Ir_Å": [2.682, 2.694, 2.707]}}, "biaxial_strain_on_(1 1 1)": {"strain_%": [-2.0, -1.0, 0.0, 1.0, 2.0], "stress_GPa": [-19.63, -9.21, 0.0, 8.11, 15.22], "volume_change_per_unit_strain": 1.49, "defect": {"change_in_formation_energy_meV": [63, 31, 0, -30, -60], "mean_distance_from_Mo_to_its_12_nearest_Ir_Å": [2.669, 2.681, 2.694, 2.707, 2.719]}}, "uniaxial_stress_along_[1 0 0]": {"strain_%": [-1.0, 0.0, 1.0], "stress_GPa": [-5.1, 0.0, 4.96], "volume_change_per_unit_strain": 0.43, "defect": {"change_in_formation_energy_meV": [8, 0, -9], "mean_distance_from_Mo_to_its_12_nearest_Ir_Å": [2.691, 2.694, 2.698]}}}, "run_times": ["PBEsol relaxation, in the DFT code (108 atoms): 53 s on 32 vCPUs (AMD EPYC).", "PBEsol relaxation and search for lower states of the perfect supercell, in the DFT code (108 atoms): 84 s on 32 vCPUs (AMD EPYC).", "PBEsol relaxation and search for lower states, in the DFT code (108 atoms): 377 s on 32 vCPUs (AMD EPYC).", "PBEsol relaxations and searches for lower states under strain of the perfect supercell, in the DFT code, 3 runs (108 atoms): 140 to 717 s each on 32 vCPUs (AMD EPYC).", "PBEsol relaxations and searches for lower states under strain, in the DFT code, 3 runs (108 atoms): 789 to 1,653 s each on 32 vCPUs (AMD EPYC).", "r²SCAN relaxation and search for lower states of the perfect supercell, in the DFT code (108 atoms): 157 s on 32 vCPUs (AMD EPYC).", "r²SCAN relaxation and search for lower states, in the DFT code (108 atoms): 1,005 s on 32 vCPUs (AMD EPYC).", "RPBE relaxation and search for lower states of the perfect supercell, in the DFT code (108 atoms): 80 s on 32 vCPUs (AMD EPYC).", "RPBE relaxation and search for lower states, in the DFT code (108 atoms): 407 s on 32 vCPUs (AMD EPYC)."]}